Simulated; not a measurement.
{"formula": "Co3S8", "space_group": "R-3", "property": "magnetic moments under pressure", "method": {"name": "r²SCAN, from cells of slightly less and more volume with the shape and atoms relaxed, at 0 K", "program": "dft", "known_error": "In our tests of r²SCAN on three strongly magnetic metals, the net moment's fall with pressure was within 12% of the measured one in two of them, but three times too small in YFe₂, and in 29 crystals whose d ln m/d ln V was 1 or more, another meta-GGA found no magnetic order in half, and typically differed by a factor of two in the rest."}, "notes": ["The remaining notes are on the crystal's structure and ground state.", "Without a U, r²SCAN can turn an insulating sulfide or selenide with moments into a metal, as r²SCAN did GaV₄S₈ in our tests, though most such metals had no gap in HSE06 either.", "r²SCAN can give a metal moments that are too large, or that the real one lacks, and can choose the wrong order."], "values": {"log_moment_slope_with_log_volume": 2.83, "hydrostatic_bulk_modulus_GPa": 100}, "structure": {"cell": {"a": 7.789, "c": 9.412}, "sites": [["Co", "9d", 0.5, 0, 0.5], ["S", "6c", 0, 0, 0.1138], ["S", "18f", 0.021, 0.2656, 0.3683]], "relaxed_in": "r²SCAN", "starting_structure": "a calculated one, made by putting other elements into a structure from the Materials Project or the Crystallography Open Database and relaxing it with the learned potential PET-OMat"}, "ground_state": {"method": "r²SCAN", "program": "dft", "energy_above_hull_meV_per_atom": 14, "magnetic_order": "ferromagnetic"}, "notes_on_the_results": {"notes": ["With 2% less and more volume (steps of 0.02 in ln V), and the shape and atoms relaxed, in the same magnetic order, the pressure changes by +2.10 and −1.90 GPa, which is a bulk modulus of 100 GPa. Each 1% of volume changes a by 0.34% and c by 0.32%.", "The integral of the spin density's size, which is 0.17 μB per atom, changes by −5.27% when squeezed and by +6.07% when stretched, so d ln m/d ln V is 2.83. The net moment doesn't change."]}, "run_times": {"this_property": ["r²SCAN relaxation in a fixed cell, 5 runs (11 atoms, 648 k-points, spin-polarised): from 19 s (2 steps) to 36 s (4 steps) on 16 vCPUs (AMD EPYC), summing to 2.2 min."]}}